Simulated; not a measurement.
{"formula": "CeAuI5", "space_group": "C2/c", "property": "orbital make-up of the electronic states", "method": {"name": "r²SCAN+rVV10, with Löwdin's projections of the states", "program": "our DFT code", "known_error": "In our tests on 61 crystals, our DFT code and VASP agreed within 0.05 eV on a centre and 1 point on a share nine times in ten, but another choice of orbitals often changes a share by 10 to 60% of itself, and typically moves a centre by 0.1 eV, or by 0.3 for an early metal's d and 0.7 for a metal's p."}, "notes": ["Our DFT code projects the states on free atoms' orbitals, made orthogonal by Löwdin's method, and our own script averages over energy, so counts and shares are approximate.", "A shell's centre is the mean energy of the middle 80% of its filled states, over all its element's atoms, and its marks are the means around their 10% and 90% points. Its count includes its share of the bonds, so a formally empty shell has one too.", "Energies are from the valence-band top, and states are counted down to −12 eV, or −17 for Ce 5d and I 5p. A shell may have gaps between its marks, so its centre is a mean and needn't be a level. Weight in a distant band can pull a mark far out, and the centre too.", "The shares of the highest filled and the lowest empty state are means over any states that are degenerate with them. Those within 0.3 eV can differ, since a flatter band nearby can outweigh that state.", "The rest of the states lies in shells that aren't named, such as most elements' outer s, or in no orbital, as between the atoms. Most metals' empty p shells aren't projected on, so their neighbours' counts and shares take in part of that weight.", "The d shell of Ce is wide enough to take in part of the neighbours' states, so its weight in the filled states can be too high.", "These states are calculated without spin–orbit coupling, which would split Au 5d, Ce 4f and I 5p.", "The remaining notes are on the crystal's structure and ground state.", "r²SCAN leaves the 4f electron of trivalent Ce at the Fermi level, which can make an insulator a metal. A partly filled 4f shell has several states in r²SCAN, and a calculation can end in one that is up to 0.1 eV per atom above the lowest."], "caution": "The crystal's structure or ground state is in some doubt; see the notes after the results.", "values": {"filled_shells": {"Ce 5d": {"electrons_per_atom": 2.2, "centre_eV": null, "lower_mark_eV": null, "upper_mark_eV": -0.8}, "Ce 4f": {"electrons_per_atom": 1.1, "centre_eV": -0.64, "lower_mark_eV": -1.7, "upper_mark_eV": -0.3}, "Au 5d": {"electrons_per_atom": 9.7, "centre_eV": -3.02, "lower_mark_eV": -4.3, "upper_mark_eV": -1.1}, "I 5p": {"electrons_per_atom": 5.2, "centre_eV": -1.58, "lower_mark_eV": -3.6, "upper_mark_eV": -0.4}}, "shares_within_0.3_eV_of_the_valence_band_top_percent": {"I 5p": 87, "Ce 4f": 6, "Au 5d": 5, "Ce 5d": 1, "the rest": 1}, "shares_within_0.3_eV_of_the_conduction_band_bottom_percent": {"Ce 4f": 95, "I 5p": 4}, "shares_of_the_highest_filled_state_percent": {"I 5p": 96, "Au 5d": 2, "Ce 5d": 1}, "shares_of_the_lowest_empty_state_percent": {"Ce 4f": 95, "I 5p": 4, "Au 5d": 1, "the rest": 1}}, "structure": {"cell": {"a": 11.589, "b": 10.165, "c": 11.184, "beta": 117.23}, "sites": [["Ce", "4c", 0.25, 0.25, 0], ["Au", "4e", 0, 0.5885, 0.25], ["I", "4e", 0, 0.8536, 0.25], ["I", "8f", 0.1212, 0.1976, 0.1676], ["I", "8f", 0.1691, 0.4616, 0.4692]], "relaxed_in": "r²SCAN+rVV10", "starting_structure": "a calculated one from the Alexandria database"}, "ground_state": {"method": "r²SCAN+rVV10", "program": "our DFT code", "energy_above_hull_meV_per_atom": 108, "magnetic_order": "none"}, "notes_on_the_results": {"notes": ["Part of Ce 5d lies far down, among the s bands, which pull its lower mark down to −10.2 eV, and can pull its centre too, which comes out at −2.73 eV, so neither is given as a value.", "The remaining notes are on the crystal's structure and ground state.", "In our tests on compounds of Rh, Ir, Pd, Pt or Au with oxygen or a halogen, so narrow a gap in r²SCAN+rVV10 was typically 45 to 65% narrower than HSE06's, which may itself be too wide.", "Its Ce comes out tetravalent, with no moment, which is doubtful in a compound without N, O, F or Cl: in our tests Ce was trivalent in all 30 such compounds that had a gap and a measured structure, though most of their formulas ask for that. So the real crystal, if it exists, may have moments on Ce, and then a narrower gap or none, whatever the method's usual error."]}, "run_times": {"this_property": ["Our DFT code, r²SCAN+rVV10 single point with density of states (14 atoms, 48 k-points, 384-point k-mesh for the density of states): 2.4 min on 16 vCPUs (Intel Xeon)."]}}